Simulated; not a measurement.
{"material": "amorphous Cu₇₂Nb₂₈", "family": "amorphous metals", "design": {"base": "Cu", "second": "Nb", "second_percent": 28, "third": null, "third_percent": 0, "fourth": null, "fourth_percent": 0}, "nominal_atomic_percent": {"Cu": 72.0, "Nb": 28.0}, "method": "One cell of this glass, which learned potentials quenched from the melt and DFT then relaxed. One cell's values scatter about the glass's. So fast a quench leaves more disorder than a real glass has, and the composition may really crystallise or unmix. VASP then calculated the cells in r²SCAN at one k-point, without spin. A cell counts as relaxed if no force is over 0.15 eV/Å. For the moduli, our DFT code relaxed the atoms of this cell further, to a tolerance of 0.01 eV/Å, in r²SCAN at one k-point, at VASP's volume and with spin treated as in VASP. Atoms moved by up to 0.43 Å, so the moduli are of a slightly different structure from the other values'. Our DFT code then relaxed the atoms again under each of six strains, at ±1%. A cell gives no moduli if an atom then moves by over 0.15 Å. One k-point is coarse for a metal, so a finer mesh could move the moduli either way. The moduli are Voigt's averages, an upper bound. Neighbours are counted within the mean of their solid-angle shells, and their means are over the atoms. The mean bond length averages each kind of bond's median. The formation energy is from the elements' crystals and molecules, whose runs had their own cutoff and k-meshes, with no correction.", "check_against_measurements": {"summary": "Against measurements on amorphous metals, this method's mean error, and its root-mean-square error in a change, were: density 3% high and 9% (31 cases); Young's modulus 9% low and 17% (58 cases, and 2 with no value). Over amorphous materials of all sorts, they were 1% high and 2% for 50 bond lengths, and 1% high and 13% for 53 coordination numbers. No formation energy or thermal conductivity was compared. Magnetisations were compared almost only for alloys rich in Fe, Co and Ni. The spins start parallel, so a dilute alloy can keep a moment here and really be no ferromagnet, as Co₄₅Y₅₅ did, with 0.12 T. Moduli for which DFT relaxed the atoms under strain, as here, weren't compared with measurements. In those that were, a learned potential proposed how the atoms shift, which relaxes them less fully, and so gives stiffer values. So this record's method is probably further below measured moduli, on average, than that comparison shows.", "properties": {"density": {"bar": "missed, with an error in a change of 9%, against a bar of 5.5% and 80% for predicting no change", "least_change_taken_as_resolved": "10%"}, "Young's modulus": {"bar": "unchecked", "least_change_taken_as_resolved": "22%"}}}, "caution": "Some of these results are doubtful; see the notes after them.", "atoms_in_the_cell": {"Cu": 72, "Nb": 28}, "density_g_per_cm3": 8.744, "youngs_modulus_gpa": 94.504, "mean_coordination": 12.22, "mean_bond_length_angstrom": 2.676, "formation_energy_ev_per_atom": 0.141, "bulk_modulus_gpa": 160.321, "shear_modulus_gpa": 33.709, "failures": [], "structure_from_the_learned_potential": {"cubic_cell_side_angstrom": 11.051, "positions_angstrom": {"Cu": [[9.328, 2.503, 2.548], [10.284, 1.877, 7.233], [5.961, 3.993, 7.621], [0.616, 2.589, 3.518], [2.999, 1.026, 6.823], [6.891, 7.46, 3.085], [8.126, 5.959, 4.566], [3.04, 6.2, 3.925], [6.687, 4.285, 5.38], [1.51, 2.597, 8.327], [10.049, 4.808, 3.178], [4.678, 2.722, 5.941], [0.975, 0.187, 7.935], [1.876, 9.499, 9.308], [0.878, 4.571, 4.934], [4.109, 10.266, 2.906], [8.366, 8.655, 8.32], [4.073, 7.085, 10.66], [10.838, 1.603, 9.607], [8.132, 11.022, 4.743], [4.353, 7.179, 1.984], [3.196, 1.261, 4.336], [4.388, 5.172, 5.598], [8.317, 7.116, 1.202], [9.978, 0.053, 1.687], [1.097, 0.154, 0.022], [10.677, 6.116, 1.236], [4.5, 5.88, 7.805], [3.806, 4.694, 2.166], [5.258, 3.295, 3.589], [6.117, 7.615, 7.973], [4.1, 9.801, 7.804], [4.124, 7.88, 6.32], [3.908, 2.878, 8.703], [1.114, 2.311, 5.847], [9.603, 7.296, 3.29], [10.091, 1.256, 4.678], [3.421, 0.47, 0.702], [4.69, 4.835, 9.897], [10.29, 6.244, 5.548], [4.45, 2.973, 0.437], [7.47, 2.363, 4.033], [3.128, 0.605, 9.296], [8.428, 9.238, 2.655], [2.923, 3.648, 4.232], [2.034, 6.677, 1.6], [4.194, 9.565, 10.146], [2.192, 2.414, 10.665], [4.686, 8.083, 4.084], [6.319, 9.694, 3.938], [1.223, 4.444, 2.162], [6.317, 9.712, 9.211], [6.65, 7.544, 10.333], [2.649, 4.819, 0.149], [7.002, 5.417, 9.42], [7.604, 4.471, 2.941], [5.693, 0.856, 4.764], [2.691, 3.917, 6.713], [3.098, 7.651, 8.518], [1.184, 10.987, 5.303], [5.522, 5.674, 3.59], [2.01, 9.215, 6.73], [6.197, 6.905, 5.661], [2.425, 5.058, 8.847], [3.983, 10.215, 5.383], [0.155, 8.432, 5.3], [2.661, 2.454, 2.065], [10.359, 10.011, 3.847], [0.232, 2.186, 1.138], [6.704, 2.806, 1.479], [0.725, 6.58, 3.604], [4.887, 1.351, 2.361]], "Nb": [[7.376, 0.437, 2.309], [1.417, 0.111, 2.649], [8.775, 1.612, 0.058], [6.635, 9.954, 6.618], [9.422, 3.672, 5.467], [9.848, 10.407, 6.672], [2.53, 9.095, 0.919], [10.861, 7.836, 7.774], [8.248, 0.436, 8.752], [0.144, 4.219, 10.451], [8.464, 8.391, 5.508], [7.582, 2.001, 6.584], [5.857, 9.224, 1.179], [8.972, 3.633, 8.704], [2.136, 8.79, 3.757], [1.911, 6.49, 6.419], [10.967, 8.69, 1.459], [8.675, 4.441, 0.556], [6.121, 5.476, 0.95], [5.917, 0.629, 10.925], [5.499, 0.938, 7.818], [0.024, 4.852, 7.69], [6.609, 2.882, 9.834], [8.255, 5.942, 7.224], [9.43, 6.621, 9.851], [1.12, 7.011, 10.128], [10.401, 9.772, 9.829], [8.207, 9.596, 0.017]]}}, "structure_relaxed_by_dft": {"cubic_cell_side_angstrom": 11.087, "positions_angstrom": {"Cu": [[9.336, 2.658, 2.469], [10.34, 1.874, 7.241], [5.971, 4.001, 7.606], [0.5, 2.694, 3.432], [2.986, 0.865, 6.902], [7.0, 7.371, 3.127], [8.322, 5.962, 4.596], [3.034, 6.049, 3.876], [6.875, 4.362, 5.473], [1.443, 2.566, 8.25], [10.088, 4.89, 3.169], [4.607, 2.614, 6.107], [0.889, 0.099, 8.049], [1.89, 9.486, 9.436], [0.933, 4.589, 4.961], [4.248, 10.458, 2.926], [8.442, 8.723, 8.373], [4.351, 7.199, 10.448], [10.807, 1.643, 9.683], [8.131, 11.028, 4.627], [4.119, 6.694, 1.705], [3.139, 1.164, 4.422], [4.452, 5.105, 5.625], [8.395, 7.278, 1.18], [9.78, 0.149, 1.956], [1.216, 0.093, 0.003], [10.616, 6.254, 1.229], [4.509, 5.913, 7.863], [4.21, 4.212, 2.069], [5.443, 3.243, 3.947], [6.152, 7.675, 7.866], [4.24, 9.765, 7.8], [4.151, 7.861, 6.118], [3.891, 2.902, 8.628], [1.128, 2.29, 5.763], [9.706, 7.441, 3.31], [10.116, 1.241, 4.629], [3.461, 0.446, 0.759], [4.695, 4.811, 9.998], [10.408, 6.31, 5.661], [4.331, 2.734, 0.11], [7.641, 2.316, 4.012], [3.13, 0.621, 9.347], [8.363, 9.314, 2.71], [2.953, 3.54, 4.156], [1.788, 6.837, 1.657], [4.208, 9.68, 10.19], [2.053, 2.458, 10.557], [4.56, 8.005, 3.647], [6.256, 9.542, 4.107], [1.322, 4.621, 2.321], [6.355, 9.733, 9.242], [6.915, 7.625, 10.234], [2.705, 4.934, 0.303], [6.957, 5.482, 9.332], [7.594, 4.505, 2.957], [5.718, 0.848, 4.767], [2.654, 3.947, 6.704], [3.091, 7.705, 8.462], [1.104, 10.987, 5.408], [5.484, 5.633, 3.53], [2.11, 9.291, 6.771], [6.235, 6.905, 5.528], [2.433, 4.956, 8.964], [4.068, 10.188, 5.379], [0.19, 8.491, 5.439], [2.417, 2.509, 1.86], [10.384, 9.956, 3.916], [0.12, 2.011, 1.061], [6.511, 2.915, 1.501], [0.744, 6.674, 3.765], [4.609, 1.669, 2.451]], "Nb": [[6.948, 0.368, 2.314], [1.36, 0.135, 2.684], [8.683, 1.626, 0.132], [6.736, 10.088, 6.661], [9.554, 3.684, 5.533], [9.772, 10.453, 6.71], [2.811, 9.056, 1.115], [11.048, 8.006, 7.913], [8.375, 0.469, 8.802], [0.123, 4.255, 10.669], [8.465, 8.423, 5.527], [7.642, 1.973, 6.563], [5.852, 9.003, 1.207], [8.978, 3.693, 8.693], [2.085, 8.944, 3.795], [1.947, 6.479, 6.498], [11.086, 8.9, 1.453], [8.602, 4.504, 0.486], [6.277, 5.673, 0.873], [5.956, 0.6, 10.987], [5.562, 0.956, 7.996], [0.038, 4.908, 7.805], [6.658, 2.946, 9.844], [8.367, 6.06, 7.274], [9.531, 6.685, 9.851], [1.19, 7.01, 10.144], [10.382, 9.881, 9.963], [8.194, 9.733, 0.086]]}}, "notes_on_the_results": {"known_limit": "A later test found that the cells of amorphous Cu₇₂Nb₂₈ have partly unmixed. On average, Cu is 86% of the atoms in a cell's richer half and 56% in the other, where a random mix would give about 80% and 64%. The means over the cells may therefore depend on their size, and needn't be a uniform film's."}, "run_times": ["tight r²SCAN relaxation in our DFT code, 6 runs (100 atoms): 35 to 88 s each on 16 vCPUs (AMD EPYC, Intel Xeon).", "r²SCAN relaxations in our DFT code at a strain of each sign, 27 runs (100 atoms): 57 to 244 s each on 16 vCPUs (AMD EPYC, Intel Xeon)."]}